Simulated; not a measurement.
{"formula": "LaAu2Ga", "space_group": "P6_3/mmc", "property": "Mössbauer parameters", "of": {"nucleus": "197Au"}, "method": {"name": "r²SCAN", "program": "dft", "known_error": "Those of linear gold(I) were 11 to 38% too small, and those of square-planar gold(III) up to 1.9 mm/s off, most of all where the measured one is near zero."}, "notes": ["Spin–orbit coupling is left out, which can move the gradients at and beside Au. In our tests it moved some heavy elements' by next to nothing, and Bi's in Bi₂Se₃ by over half.", "The line was fitted to shifts from −1.47 to +2.45 mm/s, so one outside that range may be further off."], "structure": {"cell": {"a": 4.626, "c": 9.668}, "sites": [["La", "2c", "1/3", "2/3", 0.25], ["Au", "4f", "1/3", "2/3", 0.5808], ["Ga", "2a", 0, 0, 0]], "relaxed_in": "r²SCAN", "starting_structure": "a calculated one from the Open Quantum Materials Database"}, "values": {"sites": {"Au": {"isomer_shift_mm_per_s": null, "quadrupole_splitting_mm_per_s": 0.76, "Vzz_1e21_V_per_m2": 7.15, "asymmetry": 0, "Vzz_axis": "along c"}}}, "ground_state": {"method": "r²SCAN", "program": "dft", "energy_above_hull_meV_per_atom": 99, "magnetic_order": "none"}, "notes_on_the_results": {"notes": ["The parameters are for atoms at rest. Velocities are for the γ ray of 77.3 keV. The splitting has the sign of eQVzz, for the ground level's tabulated quadrupole moment Q of +547 mb (Stone, IAEA, INDC(NDS)-0833, 2021).", "At Au the isomer shift comes out as +4.89 mm/s.", "By Löwdin's projections in the DFT code, Au's d orbitals hold 9.58 electrons, and dxy + dx²−y² − (dxz + dyz)/2 − dz² is −0.02, with z along the axis of Vzz. These counts move charge from anions to cations, so they compare only between sites with like neighbours, and to about 0.03 electron. A positive imbalance makes Vzz more positive, but uneven p orbitals, which aren't counted, often outweigh it.", "The isomer shift is against a source in Pt, from the density at the nucleus by a straight line that is fitted to the measured shifts of 12 sites. It misses those by nearly a fifth of their range, so the shift isn't given as a value."]}, "run_times": {"this_property": ["r²SCAN single point with electric field gradients (8 atoms, 2,700 k-points): 52 s on 4 vCPUs (Intel Xeon).", "r²SCAN single point with electric field gradients on a coarser k-mesh as a check (8 atoms, 1,372 k-points): 41 s on 4 vCPUs (Intel Xeon).", "r²SCAN single point (8 atoms, 605 k-points): 35 s on 4 vCPUs (Intel Xeon).", "Together these used 8.5 vCPU-minutes."]}}